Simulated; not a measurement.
{"formula": "La2Al", "space_group": "Pnma", "property": "orbital make-up of the electronic states", "method": {"name": "r²SCAN, with Löwdin's projections of the states", "program": "our DFT code", "known_error": "In our tests on 61 crystals, our DFT code and VASP agreed within 0.05 eV on a centre and 1 point on a share nine times in ten, but another choice of orbitals often changes a share by 10 to 60% of itself, and typically moves a centre by 0.1 eV, or by 0.3 for an early metal's d and 0.7 for a metal's p."}, "notes": ["Our DFT code projects the states on free atoms' orbitals, made orthogonal by Löwdin's method, and our own script averages over energy, so counts and shares are approximate.", "A shell's centre is the mean energy of the middle 80% of its filled states, over all its element's atoms, and its marks are the means around their 10% and 90% points. Its count includes its share of the bonds, so a formally empty shell has one too.", "Energies are from the Fermi level, and states are counted down to −12 eV, or −17 for La 5d and Al 3p. A shell may have gaps between its marks, so its centre is a mean and needn't be a level. Weight in a distant band can pull a mark far out, and the centre too.", "Densities of states are of both spins, and are converged to about 5%, except beside narrow peaks and in dips. Those at the Fermi level are averaged over about 0.1 eV, so beside a steep edge they take in its tail.", "The rest of the states lies in shells that aren't named, such as most elements' outer s, or in no orbital, as between the atoms. Most metals' empty p shells aren't projected on, so their neighbours' counts and shares take in part of that weight.", "The d shell of La is wide enough to take in part of the neighbours' states, so its weight in the filled states and at the Fermi level can be too high.", "The f shell of La is empty in the free atom, so its count is mixed in from other states, and its weight in the filled states and at the Fermi level depends much on the projection."], "values": {"filled_shells": {"La 5d": {"electrons_per_atom": 2.3, "centre_eV": -1.44, "lower_mark_eV": -4.0, "upper_mark_eV": -0.3}, "La 4f": {"electrons_per_atom": 0.1, "centre_eV": -0.88, "lower_mark_eV": -2.6, "upper_mark_eV": -0.1}, "Al 3p": {"electrons_per_atom": 2.1, "centre_eV": -1.35, "lower_mark_eV": -2.2, "upper_mark_eV": -0.5}}, "states_at_the_fermi_level_per_eV_per_atom": 0.76, "mean_states_per_eV_per_atom_in_ranges_from_the_fermi_level": {"−1.5 to 0 eV": 0.97, "−0.3 to 0 eV": 0.85, "0 to 0.3 eV": 1.04, "0 to 1.5 eV": 1.35}, "shares_at_the_fermi_level_percent": {"La 5d": 69, "Al 3p": 14, "La 4f": 9, "the rest": 9}, "states_at_the_fermi_level_per_eV_per_atom_of_its_element": {"La 5d": 0.78, "La 4f": 0.097, "Al 3p": 0.32}}, "structure": {"cell": {"a": 6.887, "b": 5.393, "c": 9.941}, "sites": [["La", "4c", 0.0037, 0.25, 0.1952], ["La", "4c", 0.2118, 0.25, 0.581], ["Al", "4c", 0.2242, 0.25, 0.9019]], "relaxed_in": "r²SCAN", "starting_structure": "a calculated one from the Alexandria database"}, "ground_state": {"method": "r²SCAN", "program": "our DFT code", "energy_above_hull_meV_per_atom": 16, "magnetic_order": "none"}, "notes_on_the_results": {"notes": ["Within 1.5 eV of the Fermi level the density of states, per eV and atom and averaged over about 0.1 eV, is highest (2.11) at the upper end of that range. Within 1.5 eV of the Fermi level it is lowest (0.51) at −0.45 eV.", "The remaining notes are on the crystal's structure and ground state.", "An estimate puts this formula's other structure higher. It rests on a stored DFT result in our DFT code's r²SCAN+rVV10, shifted by a fit to the scale of our DFT code's r²SCAN. Only the shift depends on a structure that a learned potential relaxed."]}, "run_times": {"this_property": ["Our DFT code, r²SCAN single point with density of states (12 atoms, 140 k-points, 840-point k-mesh for the density of states): 38 s on 16 vCPUs (AMD EPYC)."]}}